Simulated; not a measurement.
{"property": "migration barrier of a dopant or an impurity", "host": "C", "host_structure": "diamond-cubic", "guest": "O", "defect": "interstitial O", "charge": 0, "unpaired_electrons": 0, "choice_of_charge": "A rough first look in r²SCAN tried the charges +2, 0 and −2, and set aside +2, for which it had no lowest form that held its carriers. This one was taken as the lowest of the rest over part of the gap. It needn't be the stable one at a given Fermi level.", "definition": "The highest point of the lowest path that was found on which the guest can travel without end in at least one direction, counted from the defect's lowest form (a form is a relaxed local minimum), at a fixed charge and spin. As for diffusion in equilibrium, the path needn't pass through that form, though a guest that starts there has to get out of it first. The guest may take a host atom's site while that atom stays beside it (within 3.3 Å for the lowest form, unless the path has a lower one, and about 4.7 Å on the way, or 0.3 Å more in the larger cell). It leaves out the energy to form the defect, and any trapping at others.", "method": "Plane-wave PAW DFT in our DFT code, on the host's r²SCAN lattice, with the supercell fixed and all atoms free. Forms were relaxed from many starts and joined by climbing-image elastic bands, in r²SCAN at 420 eV, in 128 sites with one mean-value k-point. The search then went on from its low forms and hops in 432 sites with the Γ point. In all it took 51 relaxations and 48 bands in r²SCAN. r²SCAN's barrier is from single points on the deciding structures, at 520 eV with one mean-value k-point. HSE06's adds to each of those the change from r²SCAN to HSE06 in the 128-site cell, where both relaxed the forms and the bands. HSE06 had no search of its own. The barrier has no spin polarisation. Single points at 420 eV, with the searches' k-points, then tested the lowest form and the highest saddle against r²SCAN's triplet and, if that lay under 2.5 eV above, against a start with opposite spins. Warnings about magnetism can come from those. There is no zero-point, thermal, spin–orbit or added dispersion term.", "known_errors": "Against measured barriers of interstitials, r²SCAN missed 13 in covalent semiconductors, mostly silicon, by 0.11 eV on average (at worst 0.75 too low); 5 of H, Li and He in TiO₂, SnO₂ and In₂O₃ by 0.42 eV on average (at worst 1.15 too low); and 10 loosely measured ones, most in nitrides, by 0.43 eV on average (at worst 1.15 too low). HSE06 did about as well. None was of a halogen or in HfO₂, ZrO₂ or Al₂O₃, and a measured barrier can include trapping or be along a harder direction. The search can miss a lower form or path. A second one, with other random starts and twice the effort, moved 3 of 97 barriers by over 0.1 eV. VASP, on the same structures, came within 0.02 eV of 18 r²SCAN barriers of closed-shell defects in hosts with a gap, on average, and 0.11 at worst.", "migration_barrier_eV": {"r2SCAN": 3.07, "HSE06": 3.14}, "r2SCAN_barrier_is_for_travel": "in all three dimensions, to within about 0.05 eV", "directions": {"about": "These are r²SCAN's as relaxed, and those by extent count from form A. Directions and planes are in the conventional cell, and stand for their equivalents, which together may span more dimensions than one path does. All but the lowest had a lighter search, and so are upper bounds.", "r2SCAN_barriers_by_extent_of_travel_eV": {"along [0 0 1]": 3.05, "in all three dimensions": 3.05}}, "path": {"about": "Structures and energies here are r²SCAN's as relaxed, before the final single points, and energies count from form A. A letter stands for all of a form's copies by symmetry, and a hop may be taken either way. Up to five of the lowest forms are listed, with those on the path. Other atoms than those named may lie well off their sites.", "forms": {"A": {"r2SCAN_energy_eV": 0.0, "is": "O 0.9 Å from a site of C. Nearest to the guest are 2 C at 1.27 Å and 2 C at 1.89 Å."}, "B": {"r2SCAN_energy_eV": 3.05, "is": "O 0.7 Å from a site of C. Nearest to the guest are 3 C at 1.28 to 1.43 Å."}}, "hops": [{"hop": 1, "between": ["A", "A"], "largest_moves": "O by 0.9 Å", "r2SCAN_energies_along_it_eV": [0.0, 0.97, 3.05, 1.03, 0.0], "is_the_highest": true}], "a_sequence_of_hops_that_repeats": [1], "at_the_highest_saddle": "Nearest to the guest are 3 C at 1.28 to 1.43 Å."}, "r2SCAN_as_relaxed_by_sites_in_the_supercell_eV": {"128": 3.21, "432": 3.04, "128, for the larger cell's form and saddle": 3.18}, "structures": {"about": "The cells are the host's r²SCAN ones. The atoms are those within 4.5 Å of the guest, in Å from it, as r²SCAN relaxed them. The saddle needn't lie beside the lowest form.", "space_group": "Fd-3m (227)", "conventional_cell_ang": [[3.56, 0.0, 0.0], [0.0, 3.56, 0.0], [0.0, 0.0, 3.56]], "supercell_ang": [[0.0, 10.68, 10.68], [10.68, 0.0, 10.68], [10.68, 10.68, 0.0]], "lowest_form": ["O 0.00 0.00 0.00", "C -1.00 0.37 -0.68", "C 0.37 -1.00 0.69", "C 0.05 1.17 -1.48", "C 1.16 0.05 1.49", "C 1.11 -1.75 -0.38", "C -1.76 1.12 0.39", "C 1.93 1.00 0.47", "C 1.00 1.93 -0.46", "C -1.71 -0.72 -1.40", "C -0.72 -1.71 1.40", "C 1.90 -0.75 -1.29", "C -0.76 1.91 1.30", "C 0.99 0.16 -2.23", "C 0.16 0.99 2.23", "C -0.75 -1.62 -2.21", "C 2.81 0.13 -0.43", "C 0.13 2.81 0.43", "C -1.62 -0.75 2.22", "C 0.15 -2.53 -1.30", "C -2.54 0.15 1.31", "C -1.62 -2.53 0.45", "C -2.53 -1.62 -0.45", "C -0.79 2.02 -2.32", "C 2.01 -0.78 2.33", "C 0.13 -0.74 -3.11", "C -0.74 0.13 3.12", "C 1.99 -2.60 0.48", "C -2.61 1.99 -0.47", "C -2.59 0.16 -2.27", "C 0.16 -2.58 2.28", "C -0.75 -3.43 -0.43", "C -3.43 -0.74 0.44", "C 2.86 -1.67 1.37", "C -1.67 2.86 -1.37", "C 1.91 2.81 -1.33", "C 2.81 1.91 1.34", "C -1.67 1.06 -3.16", "C 1.06 -1.67 3.16", "C 1.91 1.04 -3.11", "C 1.03 1.91 3.12", "C 3.71 -0.76 0.46", "C -0.77 3.71 -0.45", "C 1.05 -3.46 1.36", "C -3.46 1.06 -1.36", "C 2.80 -1.63 -2.21", "C -1.64 2.80 2.22", "C 3.69 1.03 -1.33", "C 2.80 1.92 -2.22", "C 1.02 3.70 1.33", "C 1.92 2.80 2.23", "C -0.76 0.15 -4.01", "C 0.15 -0.76 4.02", "C 1.03 -3.42 -2.21", "C -3.42 1.03 2.22", "C 0.12 2.86 -3.16", "C 2.86 0.13 3.17", "C -1.64 -2.52 -3.10", "C -2.53 -1.64 3.11", "C 0.15 -4.32 0.46", "C -4.32 0.15 -0.45", "C 1.91 -2.52 -3.10", "C 1.02 -1.63 -4.00", "C -2.53 1.92 3.11", "C -1.64 1.03 4.01", "C 1.02 3.71 -2.23", "C 3.71 1.03 2.24", "C -3.42 -2.52 -1.33", "C -2.53 -3.42 1.34", "C 2.84 -3.45 -0.43"], "highest_saddle": ["O 0.00 0.00 0.00", "C 0.00 0.00 -1.28", "C -0.95 -0.95 0.48", "C 0.95 0.95 0.48", "C -1.83 -0.01 1.22", "C 0.01 1.83 1.22", "C -0.01 -1.83 1.22", "C 1.83 0.01 1.22", "C -0.93 0.93 -1.76", "C 0.93 -0.93 -1.76", "C -0.90 0.90 2.07", "C 0.90 -0.90 2.07", "C -1.73 -1.73 -0.66", "C 1.73 1.73 -0.66", "C -1.75 1.75 -0.70", "C 1.75 -1.75 -0.70", "C -2.65 0.87 0.22", "C -0.87 2.65 0.22", "C 0.87 -2.65 0.22", "C 2.65 -0.87 0.22", "C 0.00 0.00 2.94", "C -1.83 0.02 -2.55", "C -0.02 1.83 -2.55", "C 0.02 -1.83 -2.55", "C 1.83 -0.02 -2.55", "C -2.65 -0.86 -1.57", "C -0.86 -2.65 -1.57", "C 0.86 2.65 -1.57", "C 2.65 0.86 -1.57", "C -2.70 -0.89 2.06", "C 0.89 2.70 2.06", "C -0.89 -2.70 2.06", "C 2.71 0.89 2.06", "C 0.00 3.55 -0.67", "C -3.55 0.00 -0.67", "C 3.55 0.00 -0.67", "C 0.00 -3.55 -0.67", "C -0.90 -0.90 -3.40", "C 0.90 0.90 -3.40", "C -2.66 -2.66 0.24", "C 2.66 2.66 0.24", "C -1.79 1.79 2.93", "C 1.79 -1.79 2.93", "C -1.79 -1.79 2.93", "C 1.79 1.79 2.93", "C -0.89 -0.89 3.81", "C 0.89 0.89 3.81", "C -2.66 2.66 -1.57", "C 2.66 -2.66 -1.57", "C -1.78 3.55 1.11", "C -3.55 1.78 1.11", "C 1.78 -3.55 1.11", "C 3.55 -1.78 1.11", "C -3.56 -1.78 1.12", "C 1.78 3.56 1.12", "C -1.78 -3.56 1.12", "C 3.56 1.78 1.12", "C -2.67 2.67 2.01", "C 2.67 -2.67 2.01", "C 0.00 0.00 -4.27", "C -2.70 0.89 -3.40", "C -0.89 2.70 -3.40", "C 0.89 -2.70 -3.40", "C 2.70 -0.89 -3.40"]}, "warnings_in_any_run_including_those_set_aside": {"cutoff_below_recommended": "The cutoff of 420 eV is below the recommended 500 eV.", "lost_moment": "An atom or the cell lost its initial magnetic moment.", "neb_end_point": "The last end point has a residual force of 0.292 eV/Å, so the barrier from this end point is underestimated.", "barrier_in_doubt": "The path is highest at an end point, so it has no barrier, to the accuracy of force_tolerance."}, "run_times": ["a first look at one charge, with several r²SCAN relaxations side by side, in our DFT code (129 atoms): 101 s on 16 vCPUs (AMD EPYC).", "a stretch of the search, which is many r²SCAN relaxations and elastic bands, in our DFT code, 2 runs (129 to 433 atoms): 2,527 to 4,246 s each on 16 vCPUs (AMD EPYC).", "r²SCAN single point, in our DFT code, 2 runs (129 atoms): 14 to 20 s each on 16 vCPUs (AMD EPYC).", "r²SCAN single point, at the higher cutoff and on the finer mesh, in our DFT code, 2 runs (433 atoms): 58 to 60 s each on 16 vCPUs (AMD EPYC).", "relaxations in r²SCAN and then in HSE06, in our DFT code (129 atoms): 60 s on 16 vCPUs (AMD EPYC).", "elastic bands in r²SCAN and then in HSE06, with their ends' relaxations, in our DFT code (129 atoms): 411 s on 16 vCPUs (AMD EPYC).", "HSE06 single point, in our DFT code (129 atoms): 34 s on 16 vCPUs (AMD EPYC).", "r²SCAN single points that test a closed shell against spin-polarised states, in our DFT code (433 atoms): 184 s on 16 vCPUs (AMD EPYC).", "r²SCAN and HSE06 single points that test a closed shell against spin-polarised states, in our DFT code, 2 runs (129 atoms): 110 to 126 s each on 16 vCPUs (AMD EPYC)."]}